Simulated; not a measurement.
{"formula": "Ba2HfO4", "space_group": "I4/mmm", "property": "vacancy", "of": {"defect": "Ba vacancy", "charge": 0}, "method": {"name": "r²SCAN supercell, relaxed in a fixed cell", "program": "dft", "known_error": "In 25 pure metals the vacancy's energy was 0.3 eV from the measured one on average and up to 1.1 eV off, and five vacancies other than O's in compounds with a gap were 0.2 to 1.1 eV too low; no alloy or metallic compound was checked, and of magnetic compounds only two oxides, whose O vacancies were 0.3 and 0.9 eV too high."}, "notes": ["It is in a supercell of 63 atoms that repeats every 11.1 Å.", "In the compound the chemical potential of Ba is at most its element's, and wherever it is lower, the vacancy costs less by as much.", "Only the neutral defect was calculated, though in a crystal with a gap a charged one may cost less.", "The values leave out spin–orbit coupling.", "The remaining notes are on the crystal's structure and ground state.", "The gap in r²SCAN is typically 20 to 30% too narrow, by our tests."], "caution": "Some of these results are doubtful; see the notes after them.", "values": {"formation_energy_with_its_atom_put_in_its_element_eV": 8.53, "the_same_with_no_atom_moved_eV": 9.91, "element_as": "bcc Ba (space group Im-3m)", "change_of_net_moment_muB": null}, "structure": {"cell": {"a": 4.166, "c": 13.482}, "sites": [["Ba", "4e", 0, 0, 0.3524], ["Hf", "2a", 0, 0, 0], ["O", "4c", 0, 0.5, 0], ["O", "4e", 0, 0, 0.1561]], "relaxed_in": "r²SCAN", "starting_structure": "a calculated one from the Materials Project"}, "ground_state": {"method": "r²SCAN", "program": "dft", "energy_above_hull_meV_per_atom": 0, "magnetic_order": "none"}, "notes_on_the_results": {"notes": ["Relaxing moves the nearest atoms: 9 O by 0.06 to 0.26 Å outwards.", "It has no moment. A state with 1.7 μB lies 0.03 eV lower in this cell. It was set aside, since it lies higher once each has its estimated correction for band filling. That estimate is rough for such a vacancy, so its moment is unsure. The crystal's gap in r²SCAN is 3.84 eV, and the vacancy leaves 2.0 holes in the valence band or near it. Electrons or holes crowd the band of so small a cell, and an estimate of that, 0.22 eV, has been taken off the energy. Even so, the vacancy's energy can lie 0.5 eV from a lone one's.", "Many real oxides, nitrides and halides trap a hole on one or two anions beside a cation's vacancy, and a functional without exact exchange tends to spread it. So such a vacancy's empty levels may lie much deeper in the gap, and nothing here shows that it is a shallow acceptor.", "A learned potential (PET-OMat) gave DFT its first guess, and found no other low minimum by pushing the atoms around this vacancy. Three further starting structures for DFT had a new bond between two of the vacancy's anions. Those gave no clearly lower form. Also relaxed: the same site from a starting structure with bonded anions, 0.13 eV higher, but 0.09 eV lower without our estimates for crowded bands (its largest move is O's 3.16 Å and its shortest new contact is O–O at 1.47 Å); the same site from a starting structure with bonded anions, 0.65 eV higher (its largest move is O's 1.29 Å and its shortest new contact is O–O at 1.50 Å); the same site from a starting structure with bonded anions, 1.75 eV higher (its largest move is O's 0.82 Å and its shortest new contact is O–O at 1.52 Å)."]}, "run_times": {"this_property": ["The learned potential PET-OMat, relaxations of a supercell with a vacancy (62 atoms, 1 defect position): 34 s on 16 vCPUs (AMD EPYC).", "r²SCAN relaxation in a fixed cell, 6 runs (2×2×2 k-mesh): from 25 s (63 atoms, 5 steps) to 93 s (62 atoms, 17 steps) on 16 vCPUs (AMD EPYC), summing to 5.1 min.", "r²SCAN single point, 10 runs (62 atoms): from 26 s (16 k-points) to 49 s (2×2×2 k-mesh, spin-polarised) on 16 vCPUs (AMD EPYC), summing to 6.8 min.", "r²SCAN single point, 3 runs: from 5 s (7 atoms, 72 k-points) to 32 s (62 atoms, 2×2×2 k-mesh) on 4 vCPUs (AMD EPYC), summing to 42 s.", "Together these used 3.4 vCPU-hours.", "Its runs, timed or not, include those on the perfect crystal, but not any shared ones behind its element's energy."]}}